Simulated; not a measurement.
{"formula": "Bi4O7", "space_group": "P-1", "property": "point defect", "of": {"defect": "O vacancy", "site": ["O", "2i", 0.2861, 0.0463, 0.4372]}, "method": {"name": "r²SCAN supercell at one k-point, searched from several starting structures in PBEsol, corrected for its size, and set against HSE06's band edges", "program": "VASP 6.6.1, with our DFT code for the band edges and the permittivity, and pydefect 0.10.1 for the correction", "known_error": "Seven anion vacancies' levels were 0.6 eV from measured ones on average; formation energies were 0.5 eV off for Schottky and Frenkel pairs, nearly all in halides, and a like calculation of neutral oxygen vacancies was 0.8 eV off."}, "notes": ["The remaining notes are on the crystal's structure and ground state.", "The gap in r²SCAN is typically 20 to 30% too narrow, by our tests."], "caution": "Some of these results are doubtful; see the notes after them.", "structure": {"cell": {"a": 6.768, "b": 7.008, "c": 7.817, "alpha": 72.69, "beta": 88.8, "gamma": 76.67}, "sites": [["Bi", "1a", 0, 0, 0], ["Bi", "1b", 0, 0, 0.5], ["Bi", "2i", 0.2631, 0.4889, 0.3807], ["Bi", "2i", 0.2739, 0.5193, 0.875], ["Bi", "2i", 0.4837, 0.0065, 0.7586], ["O", "2i", 0.1113, 0.9113, 0.7733], ["O", "2i", 0.1017, 0.6817, 0.535], ["O", "2i", 0.1063, 0.6836, 0.1304], ["O", "2i", 0.2861, 0.0463, 0.4372], ["O", "2i", 0.2844, 0.068, 0.0234], ["O", "2i", 0.4758, 0.3759, 0.6907], ["O", "2i", 0.4739, 0.3387, 0.132]], "relaxed_in": "r²SCAN", "starting_structure": "a measured one from the Crystallography Open Database"}, "values": {"host_band_gap_eV": 2.19, "stable_charges": [0], "further_charges_may_be_stable": true, "transition_levels": [], "formation_energy_with_fermi_level_at_valence_band_top_eV": {"0": 0.6}, "formation_energy_with_fermi_level_in_mid_gap_eV": 0.6, "growth_for_these_energies": {"chemical_potentials_from_elements_at_0_K_eV": {"O": -0.33}, "in_equilibrium_with": ["solid Bi₂O₃ from the Materials Project"]}}, "ground_state": {"method": "r²SCAN", "program": "our DFT code", "energy_above_hull_meV_per_atom": 0, "magnetic_order": "none"}, "notes_on_the_results": {"notes": ["From another starting structure this defect rearranged the whole cell, so a lower form exists, its energies are upper limits, and its levels may be wrong.", "Charges from +2 to −2 were calculated, in a supercell of 66 atoms whose images lie 10.2 Å apart. There, at one mean-value k-point, away from Γ, VASP relaxed 17 defect structures with PBEsol, and then, with r²SCAN, the best at each charge that the defect held. A relaxation stops, often at its first step in the second functional, once it is predicted to gain under 4 meV more in the first or 8 meV in the second, and that gain is counted. One that runs out of steps may have up to 50 meV left. The size correction (after Kumagai and Oba) uses a static permittivity of 22 to 46 by axis. Of three sites it is on the one that is lowest at a charge of 0, by 0.24 and 0.51 eV in PBEsol. Its other charges were started only there, and on another site its levels may differ. Of the seven sites that O has, only three were calculated.", "Aligned by the mean electrostatic potential, HSE06's valence-band top lies 0.46 eV below r²SCAN's, and its conduction-band bottom 0.23 eV above r²SCAN's, whose gap is 1.49 eV with the supercell's settings. These values leave out spin–orbit coupling, which narrows the ground state's gap by 0.04 eV. Unless it is said below, a deep level stays put while those edges move, so its depth changes by that edge's shift.", "At a charge of 0, its 2 nearest Bi (at first 2.06 to 2.21 Å away) move by up to 0.2 Å outwards and 0.1 Å inwards. At a charge of +2, its 2 nearest Bi (at first 2.06 to 2.21 Å away) move about 0.2 Å outwards. At a charge of −2, its 2 nearest Bi (at first 2.06 to 2.21 Å away) move by up to 0.2 Å outwards and 0.1 Å inwards.", "By these energies the crystal can't form from O₂ at 1000 K and 1 bar (−1.10 eV for O), so the growth that needs the least of that gas is taken, whether or not it is the best.", "The following capture's numbers are only for information, and aren't settled, since the energy of one of its two charges isn't. At a charge of +2 the defect can capture an electron from the conduction-band bottom, which frees 1.17 eV. The atoms then move, by 5.8 amu^½ Å in mass-weighted distance, and give 0.73 eV to phonons, so the emission peaks at 0.43 eV. Of that relaxation, 0.20 eV is the correction for the cell's size, mostly for the ions' polarisation beyond it. The motion and its forces are only those within the cell. By the forces that set off that motion, the phonons' mean energy is 42 meV, and so the Huang–Rhys factor is 18. That makes the band 0.41 eV wide at half its height in the cold, and 0.50 eV at 300 K. The two states' parabolas cross 0.06 eV up, which is the classical barrier to capture without light. Any error in HSE06's gap passes into these energies. This capture is at the level (+2/+1), 1.02 eV above the valence-band top and 1.17 eV below the conduction-band bottom. That isn't among the levels above, since the state at a charge of +1 misses being stable by 0.14 eV where it comes nearest. In that state, with one unpaired electron and 74% of the atoms' spin on three O and one Bi, its 2 nearest Bi (at first 2.06 to 2.21 Å away) move about 0.15 Å outwards.", "At a charge of +2, but for the move of the valence-band top to HSE06's, holes are bound hardly more deeply than in the perfect crystal, if at all, and may lie on the host. So that charge isn't counted. At a charge of −2, but for the move of the conduction-band bottom to HSE06's, electrons are bound hardly more deeply than in the perfect crystal, if at all, and may lie on the host. So that charge isn't counted. A separate search, for the crystal's doping limits, found this defect lower, with a formation energy at the valence-band top of −2.63 eV at a charge of +4, though perhaps on another site. So a stable charge or a level may be missing or wrong here. Whether a charge more positive than 0 is stable isn't known, since that turns on an energy that this method can't give. Whether a charge more negative than 0 is stable isn't known, since that turns on an energy that this method can't give.", "These numbers aren't settled, and are only for information. With the Fermi level at the valence-band top, the formation energy came out at −1.17 eV at a charge of +2, −0.15 eV at +1, 2.23 eV at −1 and 3.40 eV at −2. Counted from the valence-band top, the runs put the level (+2/0) at 0.89 eV and the level (0/−2) at 1.40 eV.", "The remark that a lower form exists rests on a run at a charge of −4, beyond the charges that were calculated here. So a further charge may be stable, but that doesn't show a lower form at any of these."]}, "run_times": {"this_property": ["Our DFT code, r²SCAN single point (22 atoms, 36 k-points): 19 s on 4 vCPUs (Intel Xeon Platinum 8488C).", "Our DFT code, HSE06 single point with band energies (22 atoms, 36 k-points, bands at 5 k-points): 4.5 min on 16 vCPUs (AMD EPYC).", "Our DFT code, r²SCAN single point with band energies (22 atoms, 60 k-points, bands at 4 k-points): 7 s on 16 vCPUs (AMD EPYC).", "Our DFT code, r²SCAN DFPT Γ-point phonons, permittivity and Born charges with their ground state (22 atoms, 48 k-points, 48-point k-mesh for the density and further k-points of its own for the field's response): 3.1 min on 16 vCPUs (AMD EPYC).", "pydefect, finite-size charge corrections, 18 runs: 2 to 3 s each on 4 vCPUs (Intel Xeon), summing to 37 s.", "Its runs, timed or not, include those on the perfect crystal, and any on an element, but not those behind its hull of competing phases."]}}